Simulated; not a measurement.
{"formula": "Ba5LaPd4", "space_group": "C2/m", "property": "orbital make-up of the electronic states", "method": {"name": "r²SCAN, with Löwdin's projections of the states", "program": "our DFT code", "known_error": "In our tests on 61 crystals, our DFT code and VASP agreed within 0.05 eV on a centre and 1 point on a share nine times in ten, but another choice of orbitals often changes a share by 10 to 60% of itself, and typically moves a centre by 0.1 eV, or by 0.3 for an early metal's d and 0.7 for a metal's p."}, "notes": ["Our DFT code projects the states on free atoms' orbitals, made orthogonal by Löwdin's method, and our own script averages over energy, so counts and shares are approximate.", "A shell's centre is the mean energy of the middle 80% of its filled states, over all its element's atoms, and its marks are the means around their 10% and 90% points. Its count includes its share of the bonds, so a formally empty shell has one too.", "Energies are from the Fermi level, and states are counted down to −12 eV, or −17 for Ba 5p and La 5d. A shell may have gaps between its marks, so its centre is a mean and needn't be a level. Weight in a distant band can pull a mark far out, and the centre too.", "Densities of states are of both spins, and are converged to about 5%, except beside narrow peaks and in dips. Those at the Fermi level are averaged over about 0.1 eV, so beside a steep edge they take in its tail.", "The rest of the states lies in shells that aren't named, such as most elements' outer s, or in no orbital, as between the atoms. Most metals' empty p shells aren't projected on, so their neighbours' counts and shares take in part of that weight.", "The empty d shell of Ba is projected on for the shares, and not for the counts.", "The d shells of Ba and La are wide enough to take in part of the neighbours' states, so their weight in the filled states and at the Fermi level can be too high.", "The f shell of La is empty in the free atom, so its count is mixed in from other states, and its weight in the filled states and at the Fermi level depends much on the projection.", "These states are calculated without spin–orbit coupling, which would split Ba 5p."], "values": {"filled_shells": {"Ba 5p": {"electrons_per_atom": 6.0, "centre_eV": -14.22, "lower_mark_eV": -14.4, "upper_mark_eV": -14.0}, "La 5d": {"electrons_per_atom": 2.0, "centre_eV": -2.2, "lower_mark_eV": -3.5, "upper_mark_eV": -0.4}, "La 4f": {"electrons_per_atom": 0.2, "centre_eV": -2.26, "lower_mark_eV": -3.1, "upper_mark_eV": -0.3}, "Pd 4d": {"electrons_per_atom": 9.6, "centre_eV": -3.0, "lower_mark_eV": -3.4, "upper_mark_eV": -2.7}}, "states_at_the_fermi_level_per_eV_per_atom": 0.54, "mean_states_per_eV_per_atom_in_ranges_from_the_fermi_level": {"−1.5 to 0 eV": 0.39, "−0.3 to 0 eV": 0.43, "0 to 0.3 eV": 0.64, "0 to 1.5 eV": 1.16}, "shares_at_the_fermi_level_percent": {"Ba 5d": 55, "La 5d": 11, "Pd 4d": 3, "La 4f": 1, "the rest": 30}, "states_at_the_fermi_level_per_eV_per_atom_of_its_element": {"Ba 5d": 0.6, "La 5d": 0.58, "La 4f": 0.07, "Pd 4d": 0.035}}, "structure": {"cell": {"a": 19.682, "b": 4.536, "c": 8.937, "beta": 103.79}, "sites": [["Ba", "2a", 0, 0, 0], ["Ba", "4i", 0.3334, 0, 0.6543], ["Ba", "4i", 0.3399, 0, 0.1811], ["La", "2c", 0, 0, 0.5], ["Pd", "4i", 0.1592, 0, 0.583], ["Pd", "4i", 0.498, 0, 0.7281]], "relaxed_in": "r²SCAN", "starting_structure": "a calculated one from the Alexandria database"}, "ground_state": {"method": "r²SCAN", "program": "our DFT code", "energy_above_hull_meV_per_atom": 45, "magnetic_order": "none"}, "notes_on_the_results": {"notes": ["Within 1.5 eV of the Fermi level the density of states, per eV and atom and averaged over about 0.1 eV, is highest (2.05) at the upper end of that range. Within 1.5 eV of the Fermi level it is lowest (0.11) at −1.15 eV."]}, "run_times": {"this_property": ["Our DFT code, r²SCAN single point with density of states, 2 runs (10 atoms, 256 k-points, 1,800-point k-mesh for the density of states): 99 s to 1.9 min each on 16 vCPUs (AMD EPYC).", "Of these, the runs added for the analysis of the shells (methods run: r²SCAN) used 26 vCPU-minutes.", "Of these, the runs added for the analysis of the Fermi level (methods run: r²SCAN) used 30 vCPU-minutes.", "A calculation may also rest on runs that weren't added for it."]}}